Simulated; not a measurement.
{"formula": "TlPu3O9", "space_group": "Cmmm", "property": "magnetic ground state among collinear orders", "method": {"name": "r²SCAN", "program": "dft", "known_error": "On compounds of Ce, Yb and the actinides in our tests, it told rightly whether a magnet has a net moment or is an antiferromagnet in 29 of 41, and gave moments to 30 of 43 that have no magnetic order."}, "notes": ["The moments are spins alone, and a site's is that within a sphere whose radius is about 0.4 of its atom's shortest bond.", "A label such as Pu2 counts that element's sites, in the structure's order.", "A partly filled 5f shell has several states in r²SCAN, and a calculation can end in one that is up to 0.1 eV per atom above the lowest, with another gap and another ranking of the magnetic orders. An order of the 5f electrons can distort a crystal far more here than it really does: in our tests it strained a cubic one by 3.5%.", "The moments on plutonium are the spins alone, without the orbital moment, which opposes the spin and is usually as large or larger. The real moments on plutonium, and their order, may be quite different, or they may vanish."], "caution": "Some of these results are doubtful; see the notes after them.", "structure": {"cell": {"a": 7.817, "b": 13.982, "c": 4.121}, "sites": [["Tl", "2a", 0, 0, 0], ["Pu", "2c", 0.5, 0, 0.5], ["Pu", "4f", 0.25, 0.25, 0.5], ["O", "2b", 0.5, 0, 0], ["O", "4e", 0.25, 0.25, 0], ["O", "4j", 0, 0.1976, 0.5], ["O", "8q", 0.1801, 0.4037, 0.5]], "relaxed_in": "r²SCAN", "starting_structure": "a calculated one from the Alexandria database"}, "values": {"magnetic_order": "antiferromagnetic", "kind_of_order_is_decided_in_this_method": true, "net_moment_μB_per_formula_unit": 0.0, "site_moments_μB": {"Pu2": [2.69, -2.69], "Pu1": [1.07, -1.07], "O3": [0.09, -0.09]}, "list_of_orders": [{"order": "the ground state's order (spins opposed in none of the Pu2–Pu2 pairs at 3.91 Å, all of the Pu1–Pu2 pairs at 4.00 Å, all of the Pu2–Pu2 pairs at 4.12 Å, all of the Pu1–Pu1 pairs at 4.12 Å and none of the Pu2–Pu2 pairs at 6.98 Å)", "energy_meV_per_magnetic_atom": -16.4}, {"order": "spins opposed in none of the Pu2–Pu2 pairs at 3.91 Å, half of the Pu1–Pu2 pairs at 4.00 Å, all of the Pu2–Pu2 pairs at 4.12 Å, all of the Pu1–Pu1 pairs at 4.12 Å and all of the Pu2–Pu2 pairs at 6.98 Å", "energy_meV_per_magnetic_atom": -14.1}, {"order": "spins opposed in none of the Pu2–Pu2 pairs at 3.91 Å, none of the Pu1–Pu2 pairs at 4.00 Å, all of the Pu2–Pu2 pairs at 4.12 Å, all of the Pu1–Pu1 pairs at 4.12 Å and none of the Pu2–Pu2 pairs at 6.98 Å", "energy_meV_per_magnetic_atom": -13.3}, {"order": "parallel spins", "energy_meV_per_magnetic_atom": 0}]}, "ground_state": {"method": "r²SCAN", "program": "dft", "energy_above_hull_meV_per_atom": null}, "notes_on_the_results": {"notes": ["By their coarse meshes of k-points, the list's energies can be several meV off.", "The crystal's relaxation began in space group P6/mmm with 13 atoms in the primitive cell, and didn't keep that symmetry.", "Spins are parallel out to 3.91 Å, and opposed in all of the Pu1–Pu2 pairs at 4.00 Å and in all of the Pu1–Pu1 pairs at 4.12 Å. The pairs that O bridges at over 140° are Pu–O–Pu at 4.00 Å (148°) and 4.12 Å (180°), all opposed.", "This is the lowest state found from 11 collinear starts. The list's distances and energies, per Pu, are from rougher runs with fewer k-points, on the structure relaxed from parallel spins. With the two compared states relaxed and with the full k-points, this state lies 16.9 meV per Pu below parallel spins. The list leaves out further states, from −7.5 up.", "r²SCAN puts the filled 5f levels of plutonium too high and the empty ones too low, so the real gap may be much wider than r²SCAN's, as it was by 1.5 to 2 eV in our tests of three dioxides. The ground state leaves out spin–orbit coupling, which may narrow or close its gap.", "The f electrons can settle in several states here, and a plain start needn't reach the lowest. So after a first relaxation and search of the magnetic orders, the DFT code searched for it, on coarse settings and with no symmetry imposed. The r²SCAN structure and order were then found again, starting from that search's orbitals, which may have less symmetry than the structure that is given. A lower state may still exist, as in a larger cell. The starts and orders that this record tells of are the second search's. Each search of the orbitals was also tried with a negligible U, of 10⁻⁶ eV, which can change where it ends. The crystal isn't compared with competing phases, since their orbitals weren't searched in that way. The ground state wasn't run with spin–orbit coupling, since such a run can't be started from chosen orbitals here."]}}